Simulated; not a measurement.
{"formula": "C9H3BCl4F2N2", "space_group": "P-1", "property": "relaxed structure and formation energy", "method": {"name": "r²SCAN+rVV10", "program": "dft", "known_error": "On molecular and organic crystals with hydrogen in our tests, none with a Hubbard U, it put 14 formation energies 0.1 eV per atom below their measured enthalpies, and made volumes 5% too small, on average. Its competing phases and elements may have used any of our builds. Put on one zero, their energies agreed within 0.13 meV per atom in nine of ten, but about one magnetic run in fifty ended in another state."}, "notes": ["The hull is built from a list of measured and predicted phases of these elements, in the same method. Most of those were relaxed by a learned potential and then loosely by DFT, which in a few left the potential's cell as it was.", "The cohesive energy is relative to free atoms, and not to free molecules.", "An organic compound can lie far above the hull and still keep, since its bonds change only over high barriers.", "The groups are judged by their atoms' distances, and leave out bonds to metals.", "A label such as C1 counts that element's sites, in the structure's order.", "The formation energy is relative to graphite, H₂ molecules, α-rhombohedral B, N₂ molecules, Cl₂ molecules and F₂ molecules.", "Our list of phases has no other structure of this formula, so none was compared."], "caution": "Some of these results are doubtful; see the notes after them.", "structure": {"cell": {"a": 7.558, "b": 8.135, "c": 11.067, "alpha": 68.74, "beta": 87.48, "gamma": 63.17}, "sites": [["C", "2i", 0.0251, 0.2131, 0.1805], ["C", "2i", 0.1105, 0.8437, 0.7508], ["C", "2i", 0.1121, 0.1809, 0.071], ["C", "2i", 0.1773, 0.8003, 0.6417], ["C", "2i", 0.1903, 0.6807, 0.4897], ["C", "2i", 0.2239, 0.3511, 0.1389], ["C", "2i", 0.238, 0.2671, 0.0453], ["C", "2i", 0.3124, 0.8431, 0.5607], ["C", "2i", 0.3189, 0.768, 0.4659], ["H", "2i", 0.0859, 0.1036, 0.0185], ["H", "2i", 0.1576, 0.6077, 0.436], ["H", "2i", 0.3918, 0.9197, 0.5712], ["B", "2i", 0.0456, 0.3756, 0.3434], ["N", "2i", 0.0969, 0.3177, 0.2209], ["N", "2i", 0.1055, 0.7006, 0.5958], ["Cl", "2i", 0.1941, 0.9744, 0.8006], ["Cl", "2i", 0.3414, 0.4807, 0.1479], ["Cl", "2i", 0.3862, 0.2726, 0.9254], ["Cl", "2i", 0.4582, 0.778, 0.3401], ["F", "2i", 0.04, 0.4198, 0.6947], ["F", "2i", 0.2184, 0.2832, 0.4317]], "relaxed_in": "r²SCAN+rVV10", "before_relaxation": {"source": "a measured one from the Crystallography Open Database", "space_group": "P-1", "cell": {"a": 7.629, "b": 8.181, "c": 11.203, "alpha": 68.6, "beta": 86.85, "gamma": 63.38}, "sites": [["C", "2i", 0.0263, 0.2161, 0.177], ["C", "2i", 0.1092, 0.84, 0.7536], ["C", "2i", 0.1132, 0.1845, 0.0681], ["C", "2i", 0.1758, 0.7977, 0.6451], ["C", "2i", 0.1856, 0.6804, 0.4943], ["C", "2i", 0.2264, 0.351, 0.1352], ["C", "2i", 0.2393, 0.268, 0.0425], ["C", "2i", 0.3086, 0.8416, 0.5634], ["C", "2i", 0.3137, 0.7684, 0.4693], ["H", "2i", 0.0893, 0.1184, 0.0215], ["H", "2i", 0.1622, 0.6187, 0.444], ["H", "2i", 0.3799, 0.9079, 0.5712], ["B", "2i", 0.0494, 0.3768, 0.3387], ["N", "2i", 0.0992, 0.3192, 0.2171], ["N", "2i", 0.1028, 0.6982, 0.6005], ["Cl", "2i", 0.1937, 0.9699, 0.8028], ["Cl", "2i", 0.3447, 0.4792, 0.1439], ["Cl", "2i", 0.3873, 0.2729, 0.9231], ["Cl", "2i", 0.4508, 0.7795, 0.3429], ["F", "2i", 0.0341, 0.421, 0.6981], ["F", "2i", 0.2188, 0.2825, 0.4252]]}}, "values": {"formation_energy_eV_per_atom": -0.456, "energy_above_hull_meV_per_atom": 209, "cohesive_energy_eV_per_atom": 5.19, "band_gap_eV": 1.5, "gap_is_direct": false, "least_direct_gap_eV": 1.54, "density_g_per_cm3": 1.96, "volume_Å3_per_atom": 13.33, "magnetic_order": "none", "covalent_groups_of_non_metals_per_formula_unit": {"C9H3BCl4F2N2": 1}, "dimensions_of_bonding": 0, "is_polar": false, "nearest_neighbours_Å": {"C–H": 1.08, "C–N": 1.34, "B–F": 1.38, "C–C": 1.38, "C–Cl": 1.68}, "neighbours": {"C1 and C4": "1 N at 1.39 Å and 2 C at 1.39 to 1.41 Å", "C2, C7 and C9": "2 C at 1.38 to 1.41 Å (107 to 122° apart) and 1 Cl at 1.70 to 1.71 Å", "C3 and C8": "1 H at 1.08 Å and 2 C at 1.38 to 1.41 Å (C–C–C 106°)", "C5": "1 H at 1.08 Å, 1 N at 1.34 Å and 1 C at 1.41 Å (N–C–C 109°)", "C6": "1 N at 1.34 Å, 1 C at 1.41 Å (N–C–C 110°) and 1 Cl at 1.68 Å", "H1, H2 and H3": "1 C at 1.08 Å", "B": "2 F at 1.38 and 1.39 Å (110° apart) and 2 N at 1.55 and 1.57 Å", "N1 and N2": "2 C at 1.34 to 1.39 Å (107 to 108° apart) and 1 B at 1.55 to 1.57 Å", "Cl1, Cl2, Cl3 and Cl4": "1 C at 1.68 to 1.71 Å", "F1 and F2": "1 B at 1.38 to 1.39 Å"}, "lowest_mixture_of_other_formulas": [{"formula": "C", "share_of_atoms": 0.393}, {"formula": "NH4BF4", "space_group": "Pnma", "share_of_atoms": 0.238, "formation_energy_eV_per_atom": -1.911, "structure_is_from": "the Materials Project"}, {"formula": "C2Cl6", "space_group": "Pnma", "share_of_atoms": 0.143, "formation_energy_eV_per_atom": -0.301, "structure_is_from": "the Materials Project"}, {"formula": "NH4BCl4", "space_group": "Pnma", "share_of_atoms": 0.119, "formation_energy_eV_per_atom": -0.909, "structure_is_by_analogy": true}, {"formula": "N2", "space_group": "P4_2/mnm", "share_of_atoms": 0.059, "formation_energy_eV_per_atom": -0.047, "structure_is_from": "the Materials Project"}, {"formula": "BCl3", "space_group": "P6_3/m", "share_of_atoms": 0.048, "formation_energy_eV_per_atom": -1.172, "structure_is_from": "the Materials Project"}], "energy_above_that_mixture_meV_per_atom": 209}, "measured": ["Measured at 90 K: a = 7.629 Å, b = 8.181 Å, c = 11.203 Å, α = 68.60°, β = 86.85° and γ = 63.38° (Zhao et al., The Journal of organic chemistry, 2015; COD 4036240). The relaxed volume is 3.0% smaller. In the measured cell, the relaxed fractional coordinates put every atom but H within 0.08 Å of its measured place, and every H within 0.17 Å. A measured place of H is often rough, above all where it was found with X-rays, which hardly see H and put it too near the atom that it is bonded to.", "Measured: volume 13.74 Å³/atom (90 K, diffraction)."], "notes_on_the_results": {"notes": ["DFT reaches this structure both by itself and after a learned potential has taken the relaxation's first steps. No distortion of lower symmetry was looked for, except any that an order of spins or orbitals brings, so the crystal may be unstable against one.", "The strongest bonds, judged by their lengths, form separate C₉H₃BN₂Cl₄F₂ groups, and the shortest contact between those is H–F at 2.26 Å. Between atoms other than H it is Cl–F at 3.01 Å.", "No moments survive from a start with parallel spins.", "The band gap is indirect, from the zone-boundary point k = (0.5, 0.5, 0.5) to a point near k = (−0.37, 0.27, 0.58). The least direct gap lies at the zone-boundary point k = (0.5, 0.5, 0.5). Here k is in the reciprocal axes of the conventional cell.", "In our tests on crystals of molecules, so narrow a gap in r²SCAN+rVV10 was typically 25 to 40% narrower than HSE06's, which may itself be too narrow."]}, "run_times": {"relaxation_and_ground_state": ["The learned potential PET-MAD, first guess at the structure, which DFT may not use (42 atoms): 21 s on 4 vCPUs (Intel Xeon).", "r²SCAN+rVV10 single point, 2 runs (42 atoms, 18 k-points, spin-polarised): 14 to 25 s each on 16 vCPUs (Intel Xeon).", "r²SCAN+rVV10 relaxation, 5 runs (42 atoms): from 9 s (18 k-points, 2 steps) to 36 s (18 k-points, 13 steps) on 16 vCPUs, summing to 1.8 min.", "r²SCAN+rVV10 single point with band energies, 2 runs (42 atoms, 18 k-points): 21 s (bands at 94 k-points) and 28 s (bands at 62 k-points) on 16 vCPUs.", "Together these used 53 vCPU-minutes."]}}